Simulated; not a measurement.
{"formula": "MgAgAu2", "space_group": "I-4m2", "property": "plasma frequency and Fermi velocity", "method": {"name": "r²SCAN", "program": "The DFT code and BoltzTraP2 26.3.1", "known_error": "In our tests on 28 metals, its plasma frequencies missed the measured ones by 13% in the median and were mostly too high, most of all in the magnets Fe and FeSn, at 1.7 and 2.6 times the measured."}, "notes": ["BoltzTraP2 interpolated the bands from 278 irreducible k-points. The sums over the Fermi surface are at 300 K, without spin–orbit coupling. The plasma frequency is Drude's, unscreened. All electrons are taken to have one mean free path λ, which isn't calculated. Correlations that make electrons heavier are left out."], "structure": {"cell": {"a": 4.074, "c": 8.344}, "sites": [["Mg", "2a", 0, 0, 0], ["Ag", "2c", 0, 0.5, 0.25], ["Au", "2b", 0, 0, 0.5], ["Au", "2d", 0, 0.5, 0.75]], "relaxed_in": "r²SCAN", "starting_structure": "a calculated one from the Alexandria database"}, "values": {"plasma_frequency_eV": 8.14, "rms_fermi_velocity_1e5_m_per_s": 12.8, "resistivity_times_mean_free_path_1e-16_ohm_m2": 9.58, "lowest_plasma_frequency_eV": 7.67, "highest_plasma_frequency_eV": 9.01, "resistivity_times_mean_free_path_along_best_axis_1e-16_ohm_m2": 7.9, "resistivity_times_mean_free_path_along_worst_axis_1e-16_ohm_m2": 10.7}, "ground_state": {"method": "r²SCAN", "program": "dft", "energy_above_hull_meV_per_atom": 7, "magnetic_order": "none"}, "notes_on_the_results": {"notes": ["The plasma frequency is 7.67 eV in the ab plane and 9.01 along c, with a root mean square of 8.14. On their own k-mesh, these sums have 0.27 states per eV and atom at the Fermi level.", "The resistivity times λ is 10.7 × 10⁻¹⁶ Ω m² in the ab plane and 7.90 along c, with a harmonic mean of 9.58.", "The remaining notes are on the crystal's structure and ground state.", "Another structure of this formula, one from Alexandria in space group Pmmn, lies 6 meV per atom below the crystal."]}, "run_times": {"this_property": ["r²SCAN single point with band energies, 3 runs (4 atoms, 600 k-points): from 15 s (bands at 105 k-points) to 28 s (bands at 278 k-points) on 4 vCPUs (Intel Xeon), summing to 68 s.", "BoltzTraP2, band interpolation and Boltzmann transport, 2 runs (4 atoms, 3 bands): 8 s (105 irreducible k-points) and 10 s (278 irreducible k-points) on 4 vCPUs (Intel Xeon).", "Together these used 5.7 vCPU-minutes."]}}